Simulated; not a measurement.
{"material": "amorphous Ge₀.₉Ta₀.₁O₂.₀₅ on 4H-SiC", "family": "amorphous insulators on GaN and silicon carbide", "design": {"channel": "4H-SiC", "host": "Ge", "guest": "Ta", "share": 0.1, "nitrogen": 0}, "what": "one cell of amorphous Ge₀.₉Ta₀.₁O₂.₀₅", "formula": "Ta4Ge33O76", "method": "Quenched from the melt with the learned potential PET-MAD, which also gave the vibrations, and relaxed with its cell in r²SCAN (our DFT code). The gap with vibrations is from one snapshot, so its difference from the gap at rest is noisy. A gap is at Γ. It passes over one filled level for every 20 anions, and up to as many empty ones that are spread over fewer than ten atoms. The optical permittivity is from r²SCAN in VASP.", "check_against_measurements": {"summary": "Barriers for holes were compared with 18 photoemission values from three groups, mostly of simple oxides on GaN. A change of insulator within one group's values was 0.63 eV off, against 1.03 eV for predicting no change, but among the metal oxides alone it was hardly better than predicting no change. Barriers for electrons failed the same check (1.6 eV off, no better than no change), and oxynitrides, the interface's own dipole and the other properties are unchecked.", "properties": {"barrier for holes": {"bar": "missed, with an error in a change of 0.63 eV, where 0.5 was allowed and predicting no change gives 1.03", "least_change_taken_as_resolved": "0.65 eV"}}, "failed": {"barrier for electrons": "an error in a change of 1.63 eV, against a bar of 0.50 and 1.60 for predicting no change"}}, "known_limit": "Against 12 measured cases on GaN and SiC, ten of this method's conduction edges were within about 0.8 eV, as often high as low. MgO's was about 3 eV too low, and that of an oxide of Al and Ti 1.5 eV too high. So a change in the barrier for electrons between insulators was no better than predicting none.", "caveats": ["By our own rule, a cell is partly crystallised if its cations' strongest Bragg peak is over half a perfect crystal's. Glassy ones have 0.15 to 0.4 of it, and some lie between.", "The hybrid's gaps of these glasses can miss those of real films by about 2 eV either way. Silica's is 9.9 eV against a measured 8.9 (Afanas'ev and Stesmans, 2000), and MgO's barriers on GaN are 2.3 eV for holes and 0.1 for electrons, against a measured 1.2 and 2.8 (Supardan and colleagues, 2019)."], "quench_ps": 14.1, "partly_crystallised": false, "density_g_cm3": 3.911, "optical_permittivity_zz": 2.608, "gap_ev": {"r2scan": 3.79, "hse06": 4.951, "dielectric_dependent_pbe0": 7.103, "dielectric_dependent_pbe0_with_vibrations": 6.698}, "cations": {"Ge": {"anions_around": 4.061, "median_bond_angstrom": 1.752}, "Ta": {"anions_around": 5.25, "median_bond_angstrom": 1.908}}, "largest_force_left_ev_angstrom": 0.069, "structure_from_learned_potential": {"lattice_angstrom": [[12.314, 0.0, 0.0], [0.0, 12.314, 0.0], [0.0, 0.0, 12.314]], "sites_fractional": [["O", 0.8935, 0.518, 0.9908], ["Ge", 0.4506, 0.65, 0.1092], ["Ge", 0.013, 0.7696, 0.8726], ["Ge", 0.1862, 0.3539, 0.8694], ["Ge", 0.6376, 0.8594, 0.3411], ["O", 0.7008, 0.8584, 0.6707], ["O", 0.1053, 0.8809, 0.4101], ["O", 0.4885, 0.8907, 0.6036], ["Ge", 0.8274, 0.9125, 0.6333], ["O", 0.1469, 0.8344, 0.1244], ["O", 0.5423, 0.54, 0.4856], ["O", 0.298, 0.1804, 0.5154], ["Ge", 0.937, 0.6283, 0.0649], ["O", 0.3117, 0.9376, 0.9991], ["O", 0.2939, 0.8018, 0.6842], ["O", 0.6458, 0.4421, 0.8981], ["O", 0.0943, 0.0059, 0.9808], ["O", 0.4362, 0.3463, 0.9121], ["O", 0.5425, 0.3467, 0.0968], ["Ge", 0.2012, 0.178, 0.4108], ["O", 0.1428, 0.6924, 0.2959], ["Ge", 0.8656, 0.9294, 0.377], ["Ge", 0.9805, 0.0195, 0.8968], ["Ge", 0.4789, 0.5772, 0.6068], ["O", 0.8661, 0.0567, 0.9734], ["O", 0.8653, 0.9735, 0.512], ["O", 0.7343, 0.9617, 0.3355], ["O", 0.0767, 0.6104, 0.0944], ["O", 0.2721, 0.3549, 0.7495], ["Ge", 0.4941, 0.4282, 0.4117], ["O", 0.1514, 0.7915, 0.9014], ["Ge", 0.8712, 0.667, 0.7033], ["Ge", 0.9448, 0.3893, 0.9451], ["O", 0.3456, 0.0281, 0.6829], ["O", 0.4845, 0.4827, 0.7144], ["O", 0.4606, 0.8851, 0.8369], ["O", 0.9756, 0.5946, 0.4175], ["Ta", 0.0534, 0.7316, 0.4105], ["O", 0.7815, 0.2077, 0.813], ["Ta", 0.7051, 0.6256, 0.2262], ["O", 0.9631, 0.8953, 0.8279], ["Ge", 0.4444, 0.893, 0.9794], ["O", 0.0024, 0.1229, 0.7998], ["Ge", 0.599, 0.8027, 0.5934], ["Ge", 0.534, 0.2846, 0.2267], ["O", 0.6834, 0.7776, 0.2359], ["O", 0.1944, 0.0781, 0.3025], ["O", 0.659, 0.1663, 0.9871], ["O", 0.7066, 0.4164, 0.6788], ["Ge", 0.5482, 0.2307, 0.569], ["Ge", 0.1779, 0.8934, 0.9991], ["O", 0.2234, 0.4731, 0.9404], ["O", 0.8258, 0.0253, 0.7154], ["O", 0.1449, 0.7043, 0.5345], ["O", 0.4776, 0.5466, 0.0154], ["O", 0.5089, 0.1032, 0.5237], ["Ge", 0.5573, 0.1128, 0.0676], ["O", 0.6464, 0.7821, 0.4618], ["O", 0.3375, 0.5923, 0.6024], ["O", 0.3025, 0.3655, 0.1148], ["O", 0.3221, 0.9687, 0.4565], ["O", 0.1943, 0.4694, 0.2359], ["O", 0.8934, 0.2492, 0.6242], ["O", 0.9025, 0.7918, 0.6391], ["O", 0.9345, 0.7483, 0.9894], ["O", 0.0832, 0.118, 0.4698], ["O", 0.865, 0.2872, 0.011], ["O", 0.3052, 0.646, 0.131], ["Ge", 0.2961, 0.3712, 0.2729], ["Ge", 0.3816, 0.8668, 0.3796], ["Ge", 0.5927, 0.4634, 0.0282], ["O", 0.4999, 0.2396, 0.7058], ["O", 0.4678, 0.337, 0.5186], ["O", 0.0497, 0.3452, 0.8497], ["O", 0.2423, 0.2423, 0.9393], ["O", 0.0527, 0.3911, 0.0594], ["O", 0.5434, 0.9744, 0.0412], ["Ge", 0.373, 0.0655, 0.5472], ["Ge", 0.2811, 0.7185, 0.569], ["Ge", 0.7948, 0.1795, 0.9514], ["Ta", 0.4229, 0.3562, 0.7643], ["O", 0.956, 0.0097, 0.3031], ["O", 0.8496, 0.6495, 0.1742], ["O", 0.5389, 0.629, 0.2181], ["O", 0.9111, 0.7942, 0.3764], ["O", 0.8702, 0.4123, 0.8195], ["O", 0.7658, 0.6213, 0.7903], ["O", 0.8345, 0.4024, 0.4754], ["O", 0.3678, 0.7491, 0.4583], ["O", 0.9923, 0.6619, 0.7817], ["O", 0.4241, 0.1575, 0.0409], ["Ge", 0.8824, 0.155, 0.7283], ["Ge", 0.3954, 0.8979, 0.7128], ["Ge", 0.7484, 0.4775, 0.8038], ["Ge", 0.8514, 0.5422, 0.4592], ["O", 0.5935, 0.37, 0.3255], ["O", 0.4756, 0.7687, 0.0366], ["O", 0.8381, 0.5855, 0.593], ["O", 0.6853, 0.2403, 0.545], ["O", 0.3788, 0.4687, 0.3426], ["O", 0.6908, 0.5194, 0.1133], ["Ge", 0.0829, 0.0149, 0.3679], ["Ge", 0.23, 0.7491, 0.1996], ["O", 0.3264, 0.837, 0.2536], ["O", 0.4008, 0.2645, 0.2718], ["Ge", 0.7838, 0.3346, 0.5902], ["O", 0.5874, 0.1546, 0.2021], ["Ge", 0.3573, 0.2777, 0.0157], ["Ta", 0.1642, 0.4837, 0.0878], ["O", 0.7481, 0.5752, 0.363], ["O", 0.5542, 0.6846, 0.6574], ["O", 0.1993, 0.3063, 0.357], ["O", 0.5085, 0.9139, 0.3382]]}, "structure_after_r2scan": {"lattice_angstrom": [[12.146, -0.041, 0.288], [-0.041, 12.614, 0.009], [0.288, 0.009, 12.024]], "sites_fractional": [["O", 0.8995, 0.5193, 0.9824], ["Ge", 0.4589, 0.6572, 0.1022], ["Ge", 0.0109, 0.7762, 0.8712], ["Ge", 0.1962, 0.3532, 0.8642], ["Ge", 0.644, 0.854, 0.3356], ["O", 0.6785, 0.8914, 0.668], ["O", 0.1153, 0.8733, 0.4041], ["O", 0.474, 0.8848, 0.5903], ["Ge", 0.8179, 0.9176, 0.6357], ["O", 0.1428, 0.8333, 0.128], ["O", 0.527, 0.5397, 0.4905], ["O", 0.2967, 0.1829, 0.5025], ["Ge", 0.9424, 0.624, 0.0612], ["O", 0.3113, 0.9348, 0.0028], ["O", 0.274, 0.8203, 0.6835], ["O", 0.6532, 0.4275, 0.9055], ["O", 0.0935, 0.0056, 0.9817], ["O", 0.4385, 0.3475, 0.9081], ["O", 0.5311, 0.3487, 0.1057], ["Ge", 0.1955, 0.1729, 0.4032], ["O", 0.1514, 0.6883, 0.2964], ["Ge", 0.8709, 0.9241, 0.3725], ["Ge", 0.982, 0.022, 0.896], ["Ge", 0.4767, 0.5886, 0.6191], ["O", 0.8672, 0.0653, 0.9769], ["O", 0.8684, 0.9696, 0.5097], ["O", 0.7412, 0.9553, 0.3265], ["O", 0.083, 0.6105, 0.0878], ["O", 0.2877, 0.3499, 0.7418], ["Ge", 0.4772, 0.4219, 0.434], ["O", 0.1505, 0.7973, 0.8982], ["Ge", 0.8654, 0.6651, 0.7076], ["Ge", 0.9494, 0.3915, 0.9388], ["O", 0.343, 0.0365, 0.6781], ["O", 0.4896, 0.4937, 0.724], ["O", 0.4569, 0.8906, 0.8275], ["O", 0.9772, 0.5942, 0.409], ["Ta", 0.0546, 0.7286, 0.4113], ["O", 0.7897, 0.21, 0.8109], ["Ta", 0.7056, 0.619, 0.2327], ["O", 0.959, 0.8988, 0.8311], ["Ge", 0.4467, 0.8955, 0.9747], ["O", 0.0115, 0.1208, 0.7939], ["Ge", 0.5944, 0.811, 0.5933], ["Ge", 0.5198, 0.2813, 0.2361], ["O", 0.6941, 0.7694, 0.2324], ["O", 0.1994, 0.0764, 0.2914], ["O", 0.6601, 0.1747, 0.9952], ["O", 0.7088, 0.4068, 0.6781], ["Ge", 0.5574, 0.224, 0.5768], ["Ge", 0.1748, 0.8946, 0.9999], ["O", 0.232, 0.47, 0.9358], ["O", 0.8321, 0.027, 0.7185], ["O", 0.1351, 0.7043, 0.543], ["O", 0.4893, 0.5511, 0.0124], ["O", 0.51, 0.1094, 0.5152], ["Ge", 0.5516, 0.115, 0.0694], ["O", 0.6528, 0.7837, 0.4618], ["O", 0.3348, 0.612, 0.6245], ["O", 0.2991, 0.3674, 0.117], ["O", 0.3234, 0.9738, 0.4482], ["O", 0.1887, 0.4726, 0.2402], ["O", 0.9029, 0.2443, 0.6143], ["O", 0.8722, 0.7897, 0.6425], ["O", 0.9322, 0.7454, 0.9928], ["O", 0.0849, 0.1001, 0.4706], ["O", 0.8684, 0.2918, 0.0096], ["O", 0.3112, 0.6524, 0.1235], ["Ge", 0.2801, 0.3704, 0.2809], ["Ge", 0.3808, 0.867, 0.3758], ["Ge", 0.5935, 0.4593, 0.0358], ["O", 0.519, 0.23, 0.7199], ["O", 0.4707, 0.3378, 0.5549], ["O", 0.0587, 0.3468, 0.8423], ["O", 0.2421, 0.2444, 0.9405], ["O", 0.0528, 0.396, 0.0579], ["O", 0.5413, 0.9808, 0.0353], ["Ge", 0.3706, 0.0715, 0.5373], ["Ge", 0.2719, 0.7266, 0.5755], ["Ge", 0.798, 0.1855, 0.953], ["Ta", 0.4395, 0.3564, 0.7553], ["O", 0.9675, 0.9986, 0.294], ["O", 0.8534, 0.6353, 0.1782], ["O", 0.5383, 0.6355, 0.2172], ["O", 0.9138, 0.7915, 0.3774], ["O", 0.8786, 0.4126, 0.8104], ["O", 0.7595, 0.6112, 0.7969], ["O", 0.8444, 0.4015, 0.471], ["O", 0.3554, 0.7515, 0.4537], ["O", 0.9909, 0.6732, 0.7763], ["O", 0.42, 0.1606, 0.0401], ["Ge", 0.8919, 0.1534, 0.7231], ["Ge", 0.3839, 0.9069, 0.7077], ["Ge", 0.7518, 0.4696, 0.8025], ["Ge", 0.8541, 0.539, 0.4597], ["O", 0.5752, 0.3599, 0.342], ["O", 0.4862, 0.773, 0.0253], ["O", 0.8508, 0.5772, 0.5987], ["O", 0.694, 0.2378, 0.5368], ["O", 0.3561, 0.4533, 0.3726], ["O", 0.6899, 0.5078, 0.1262], ["Ge", 0.092, 0.0036, 0.3619], ["Ge", 0.2341, 0.7525, 0.1955], ["O", 0.331, 0.8404, 0.2452], ["O", 0.3817, 0.2631, 0.2773], ["Ge", 0.7923, 0.3288, 0.5862], ["O", 0.5726, 0.1542, 0.2087], ["Ge", 0.3572, 0.28, 0.0158], ["Ta", 0.1669, 0.4831, 0.0864], ["O", 0.7431, 0.5729, 0.3746], ["O", 0.5609, 0.6917, 0.6601], ["O", 0.1737, 0.2982, 0.3527], ["O", 0.5139, 0.9064, 0.3326]]}, "run_times": ["r²SCAN and HSE06 on the channel's crystal in our DFT code (8 atoms): 8 s on 16 vCPUs (Intel Xeon).", "melt, quench and vibrations of the glass with PET-MAD, 6 runs (113 atoms): 2,566 to 3,112 s each on 4 vCPUs (AMD EPYC).", "r²SCAN relaxation of the glass in our DFT code, 6 runs (113 atoms): 136 to 574 s each on 16 vCPUs (AMD EPYC, Intel Xeon).", "levels of the glass in our DFT code, once with HSE06 and twice with dielectric-dependent PBE0, 6 runs (113 atoms): 417 to 1,131 s each on 16 vCPUs (AMD EPYC, Intel Xeon).", "melt and quench of the insulator on the channel with PET-MAD, 10 runs (290 atoms): 890 to 2,941 s each on 16 vCPUs (AMD EPYC, Intel Xeon).", "r²SCAN relaxation of the stack in our DFT code, 10 runs (386 atoms): 218 to 754 s each on 16 vCPUs (AMD EPYC, Intel Xeon)."]}